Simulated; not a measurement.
{"formula": "Ca2Rh3IrSi4", "space_group": "P-4m2", "property": "orbital make-up of the electronic states", "method": {"name": "r²SCAN, with Löwdin's projections of the states", "program": "our DFT code", "known_error": "In our tests on 61 crystals, our DFT code and VASP agreed within 0.05 eV on a centre and 1 point on a share nine times in ten, but another choice of orbitals often changes a share by 10 to 60% of itself, and typically moves a centre by 0.1 eV, or by 0.3 for an early metal's d and 0.7 for a metal's p."}, "notes": ["Our DFT code projects the states on free atoms' orbitals, made orthogonal by Löwdin's method, and our own script averages over energy, so counts and shares are approximate.", "A shell's centre is the mean energy of the middle 80% of its filled states, over all its element's atoms, and its marks are the means around their 10% and 90% points. Its count includes its share of the bonds, so a formally empty shell has one too.", "Energies are from the Fermi level, and states are counted down to −12 eV, or −17 for Si 3p. A shell may have gaps between its marks, so its centre is a mean and needn't be a level. Weight in a distant band can pull a mark far out, and the centre too.", "Densities of states are of both spins, and are converged to about 5%, except beside narrow peaks and in dips. Those at the Fermi level are averaged over about 0.1 eV, so beside a steep edge they take in its tail.", "The rest of the states lies in shells that aren't named, such as most elements' outer s, or in no orbital, as between the atoms. Most metals' empty p shells aren't projected on, so their neighbours' counts and shares take in part of that weight.", "The empty d shell of Ca is projected on for the shares, and not for the counts.", "The d shell of Ca is wide enough to take in part of the neighbours' states, so its weight at the Fermi level can be too high.", "These states are calculated without spin–orbit coupling, which would split Ir 5d."], "values": {"filled_shells": {"Rh 4d": {"electrons_per_atom": 8.5, "centre_eV": -3.25, "lower_mark_eV": -5.5, "upper_mark_eV": -1.5}, "Ir 5d": {"electrons_per_atom": 8.2, "centre_eV": -3.54, "lower_mark_eV": -5.9, "upper_mark_eV": -1.7}, "Si 3p": {"electrons_per_atom": 2.9, "centre_eV": -3.92, "lower_mark_eV": -6.5, "upper_mark_eV": -0.8}}, "states_at_the_fermi_level_per_eV_per_atom": 0.43, "mean_states_per_eV_per_atom_in_ranges_from_the_fermi_level": {"−1.5 to 0 eV": 0.4, "−0.3 to 0 eV": 0.42, "0 to 0.3 eV": 0.46, "0 to 1.5 eV": 0.43}, "shares_at_the_fermi_level_percent": {"Si 3p": 37, "Rh 4d": 29, "Ca 3d": 16, "Ir 5d": 6, "the rest": 12}, "states_at_the_fermi_level_per_eV_per_atom_of_its_element": {"Ca 3d": 0.34, "Rh 4d": 0.42, "Ir 5d": 0.24, "Si 3p": 0.4}}, "structure": {"cell": {"a": 4.101, "c": 9.887}, "sites": [["Ca", "2g", 0, 0.5, 0.2516], ["Rh", "1a", 0, 0, 0], ["Rh", "2g", 0, 0.5, 0.6275], ["Ir", "1b", 0.5, 0.5, 0], ["Si", "1c", 0.5, 0.5, 0.5], ["Si", "1d", 0, 0, 0.5], ["Si", "2g", 0, 0.5, 0.8745]], "relaxed_in": "r²SCAN", "starting_structure": "a calculated one from the Alexandria database"}, "ground_state": {"method": "r²SCAN", "program": "our DFT code", "energy_above_hull_meV_per_atom": 82, "magnetic_order": "none"}, "notes_on_the_results": {"notes": ["Within 1.5 eV of the Fermi level the density of states, per eV and atom and averaged over about 0.1 eV, is highest (0.49) at +0.20 eV. Within 1.5 eV of the Fermi level it is lowest (0.37) at −0.60 eV."]}, "run_times": {"this_property": ["Our DFT code, r²SCAN single point with density of states, 2 runs (10 atoms, 324 k-points, 1,792-point k-mesh for the density of states): 21 to 27 s each on 16 vCPUs.", "Of these, the runs added for the analysis of the shells (methods run: r²SCAN) used 7.2 vCPU-minutes.", "Of these, the runs added for the analysis of the Fermi level (methods run: r²SCAN) used 5.6 vCPU-minutes.", "A calculation may also rest on runs that weren't added for it."]}}